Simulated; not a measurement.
{"compound": "Mo(C9H14Si)(CO)3", "formula": "C12H14MoO3Si", "g_per_mol": 330.3, "ligands_with_charges_guessed_from_their_bond_lengths": {"C9H14Si": "C[Si](C)(C)c1ccccc1, bound by 6 C", "CO": "[C-]#[O+], bound by 1 C"}, "crystal": "The start is a measured structure (at 293 K, Alyea et al., 1994, doi:10.1107/S0108270194000831; COD 2009578). As it's used here, it's in P-1 and is made of molecules, with 2 C12H14MoO3Si in a primitive cell.", "method": "Plane-wave PAW DFT in VASP 6.6.1, at 520 eV, without spin–orbit coupling. rev-vdW-DF2 relaxed the crystal, with its cell and in its starting symmetry unless a mode at Γ proved clearly unstable, and the free molecule. r²SCAN-D4, r²SCAN+rVV10 and, in all but the dearest crystals, PBE0-D4 are single points on those structures. The compound is taken to stay this crystal and to evaporate whole: melting, other crystal forms, the loss of a ligand and decomposition weren't calculated, so a value doesn't show that it can be sublimed. Each molecule is in a cube that keeps it over 9 Å from its images, with a dipole correction. The crystal's k-mesh is 3×3×1 for its energies, in a primitive cell of 6.4×6.8×16.3 Å. PBE0's exact exchange is cut off at 7 Å in both phases. No larger or smaller molecule was tried in the vapour. Its vibrations weren't calculated, so it has no vapour pressure, and the crystal's stability is untested.", "known_errors": ["In a check against measurements, rev-vdW-DF2 met our marks for enthalpies and temperatures, but missed our mark for changes between like compounds. They're mostly halides, carbonyls, cyclopentadienyls and β-diketonates, with no amide or alkoxide. Some vibrations, single points and gases' shapes were redone after its first scores.", "On 69 measured crystals the enthalpy's mean error was 13% in rev-vdW-DF2, 13% in r²SCAN-D4, 19% in r²SCAN+rVV10 and 11% in PBE0-D4, with biases of +8%, +3%, +17% and +3%. Part of that is the measurements', as two of one compound differ by 13% on average, in the 39 that have several. In rev-vdW-DF2 the change between 92 like pairs was off by 14 kJ/mol (81% of its mean size), with the right sign in 40 of the 53 changes of 10 kJ/mol or more.", "On 29, the kelvins at which a measured pressure is reached were off by 8%, 12%, 8% and 12%, in that order of methods, and the pressures by a mean 1.0, 1.6, 1.0 and 1.7 powers of ten. For the 16 metal-organics, hypothetical packings included, log10 of the calculated pressure over the measured one averaged +1.2, +1.9, +0.1 and +2.4, and 9 M(acac)3's entropies of sublimation were 12 to 20% too high, which r²SCAN+rVV10's high enthalpies offset.", "Hypothetical packings were off by 24% in 25 enthalpies and 15% in 6 temperatures, in rev-vdW-DF2. The worst temperature, ZrBr4's, was off by -44%.", "A second DFT program, our DFT code, repeated 44 early crystals' static energies on the same structures. It differed by a mean 1.5% in r²SCAN+rVV10, but was always lower in rev-vdW-DF2: by 4 to 7% for compounds with carbon, and by up to 18% for halides.", "In small crystals, 680 eV (six tested) or finer grids (five) moved the static energies by 0.6% at most. Another 3 Å on the least vacuum and the mesh's least repeat (eleven) moved them by up to 0.3%, or 2% in SbI3. A larger cell for the vibrations moved six crystals' entropies by up to 1.6%, and their lowest optical modes by up to 7%, but in 39 whose first cell had forces of over 0.04 eV/Å it moved the entropy by up to 6%, and in 17 of those a low mode by 10 to 58%. ", "For a random 30 early molecules of over 35 atoms, a longer search of the gas's shapes, from another seed, gained at most 0.6 kJ/mol (0.3% of the static energy). "], "spin": {"net_unpaired_electrons": "0", "about": "No other spin of the crystal's own molecule was calculated."}, "sublimation": [{"change": "Mo(C9H14Si)(CO)3, crystal → Mo(C9H14Si)(CO)3, gas", "static_energy_kJ_per_mol": {"rev-vdW-DF2": 117.1, "r²SCAN-D4": 111.2, "r²SCAN+rVV10": 124.1, "PBE0-D4": 110.5, "range": "13.6 kJ/mol, 12% of their mean size"}, "enthalpy_at_298_K_kJ_per_mol_guessed_as_2RT_less": {"rev-vdW-DF2": 112.2, "r²SCAN-D4": 106.2, "r²SCAN+rVV10": 119.1, "PBE0-D4": 105.5, "range": "13.6 kJ/mol, 12% of their mean size"}}], "parts_of_the_first_static_energy_kJ_per_mol": {"parting_the_rigid_molecules_in_rev-vdW-DF2": 123.6, "their_relaxing_in_the_gas_in_rev-vdW-DF2": -6.5, "the_D4_term_of_r²SCAN-D4": 61.3, "the_D4_term_of_PBE0-D4": 103.2}, "in_rev-vdW-DF2": {"mean_bonds_Å": {"measured": {"Mo–C": 2.234}, "relaxed_crystal": {"Mo–C": 2.249}, "gas": {"Mo–C": 2.232}}, "crystal": {"density_g_per_cm3": 1.627, "short_contacts_between_molecules_Å": {"O···H": 2.44, "C···H": 2.79, "O···C": 3.1, "Mo···O": 4.31}, "space_group": "P-1", "hall_symbol": "-P 1", "cell_Å_and_degrees": [6.377, 6.806, 16.31, 84.602, 79.291, 76.086], "fractional_sites": "Mo 0.2518 0.4603 0.1679; Si 0.2685 0.6992 0.3698; O 0.9619 0.2488 0.3080; O 0.6183 0.0629 0.1750; O 0.0407 0.2680 0.0458; C 0.0698 0.3299 0.2554; C 0.4762 0.2086 0.1715; C 0.1221 0.3394 0.0912; C 0.4395 0.4465 0.3993; C 0.3718 0.9134 0.4002; C 0.9734 0.7266 0.4188; C 0.3308 0.7359 0.0728; C 0.5163 0.6564 0.1109; C 0.1231 0.8087 0.1232; C 0.4946 0.6458 0.1998; C 0.1042 0.7996 0.2109; C 0.2902 0.7173 0.2516; H 0.4012 0.4130 0.4671; H 0.4068 0.3248 0.3672; H 0.6164 0.4401 0.3832; H 0.3925 0.8943 0.4663; H 0.5305 0.9245 0.3618; H 0.2533 0.0576 0.3917; H 0.9595 0.7146 0.4874; H 0.8744 0.8765 0.4021; H 0.9013 0.6087 0.4006; H 0.3453 0.7415 0.0049; H 0.6761 0.6002 0.0730; H 0.9792 0.8706 0.0940; H 0.6408 0.5796 0.2278; H 0.9433 0.8568 0.2481"}, "gas": {"Mo(C9H14Si)(CO)3": {"search": "The learned potential OrbMol-v2 relaxed 32 shaken starts, with any groups turned, and no other isomer tried. DFT relaxed the shape that it has in the crystal's start, and the potential's lowest. The first ended lower, by 3.4 kJ/mol. One ring was then turned halfway to its next atom and it was relaxed again, which lowered it by 0.8 kJ/mol.", "ligand_atoms_at_bonding_distance": "Mo has 9 C", "dipole_D": 6.33, "structure_Å": "Mo -0.760 0.513 0.197; Si 2.343 -1.600 -0.585; O -1.411 0.105 -2.846; O 0.866 3.066 -0.638; O -3.308 2.344 0.373; C -1.179 0.277 -1.712; C 0.242 2.123 -0.335; C -2.355 1.671 0.292; C 3.334 -0.047 -0.942; C 3.412 -2.857 0.318; C 1.667 -2.342 -2.170; C -1.312 -0.471 2.267; C -0.057 0.161 2.446; C -1.473 -1.483 1.284; C 1.011 -0.159 1.564; C -0.390 -1.785 0.420; C 0.893 -1.163 0.554; H 4.201 -0.292 -1.576; H 2.727 0.704 -1.471; H 3.725 0.421 -0.025; H 4.276 -3.155 -0.298; H 3.801 -2.446 1.263; H 2.842 -3.768 0.559; H 2.498 -2.573 -2.855; H 1.124 -3.284 -1.992; H 0.988 -1.648 -2.690; H -2.154 -0.194 2.903; H 0.070 0.926 3.211; H -2.434 -1.981 1.158; H 1.955 0.379 1.677; H -0.545 -2.525 -0.368"}}}, "run_times": ["r²SCAN single point on a molecule, to choose its spin, in VASP (31 atoms): 63 s on 16 vCPUs (AMD EPYC).", "rev-vdW-DF2 relaxation of a crystal and its cell in VASP (62 atoms): 1,892 s on 16 vCPUs (AMD EPYC).", "single points on a crystal, up to r²SCAN+rVV10, in VASP (62 atoms): 402 s on 16 vCPUs (AMD EPYC).", "single points on a crystal, up to PBE0, in VASP (62 atoms): 2,170 s on 16 vCPUs (AMD EPYC).", "rev-vdW-DF2 single point on a molecule in its crystal's shape, in VASP (31 atoms): 126 s on 16 vCPUs (AMD EPYC).", "a search of a molecule's shapes, with the learned potential OrbMol-v2 (31 atoms): 143 s on 8 vCPUs (AMD EPYC).", "rev-vdW-DF2 relaxation of a molecule in VASP, 3 runs (31 atoms): 1,477 to 1,967 s each on 16 vCPUs (AMD EPYC).", "single points on a molecule, up to r²SCAN+rVV10, in VASP (31 atoms): 535 s on 16 vCPUs (AMD EPYC).", "single points on a molecule, up to PBE0, in VASP (31 atoms): 194 s on 16 vCPUs (AMD EPYC)."]}